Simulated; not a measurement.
{"formula": "Cu3Si", "space_group": "Pmm2", "property": "orbital make-up of the electronic states", "method": {"name": "r²SCAN, with Löwdin's projections of the states", "program": "our DFT code", "known_error": "In our tests on 61 crystals, our DFT code and VASP agreed within 0.05 eV on a centre and 1 point on a share nine times in ten, but another choice of orbitals often changes a share by 10 to 60% of itself, and typically moves a centre by 0.1 eV, or by 0.3 for an early metal's d and 0.7 for a metal's p."}, "notes": ["Our DFT code projects the states on free atoms' orbitals, made orthogonal by Löwdin's method, and our own script averages over energy, so counts and shares are approximate.", "A shell's centre is the mean energy of the middle 80% of its filled states, over all its element's atoms, and its marks are the means around their 10% and 90% points. Its count includes its share of the bonds, so a formally empty shell has one too.", "Energies are from the Fermi level, and states are counted down to −12 eV, or −17 for Si 3p. A shell may have gaps between its marks, so its centre is a mean and needn't be a level. Weight in a distant band can pull a mark far out, and the centre too.", "Densities of states are of both spins, and are converged to about 5%, except beside narrow peaks and in dips. Those at the Fermi level are averaged over about 0.1 eV, so beside a steep edge they take in its tail."], "caution": "Some of these results are doubtful; see the notes after them.", "structure": {"cell": {"a": 2.647, "b": 4.039, "c": 4.375}, "sites": [["Cu", "1a", 0, 0, 0], ["Cu", "1b", 0, 0.5, 0.3393], ["Cu", "1c", 0.5, 0, 0.5089], ["Si", "1d", 0.5, 0.5, 0.8409]], "relaxed_in": "r²SCAN", "starting_structure": "a calculated one from the Alexandria database"}, "values": {"filled_shells": {"Cu 3d": {"electrons_per_atom": 9.7, "centre_eV": -3.66, "lower_mark_eV": -5.2, "upper_mark_eV": -2.3}, "Si 3p": {"electrons_per_atom": 3.3, "centre_eV": -5.04, "lower_mark_eV": -8.9, "upper_mark_eV": -1.0}}, "states_at_the_fermi_level_per_eV_per_atom": 0.26, "mean_states_per_eV_per_atom_in_ranges_from_the_fermi_level": {"−1.5 to 0 eV": 0.32, "−0.3 to 0 eV": 0.27, "0 to 0.3 eV": 0.26, "0 to 1.5 eV": 0.23}, "shares_at_the_fermi_level_percent": {"Si 3p": 28, "Cu 3d": 26, "the rest": 47}, "states_at_the_fermi_level_per_eV_per_atom_of_its_element": {"Cu 3d": 0.088, "Si 3p": 0.28}}, "ground_state": {"method": "r²SCAN", "program": "our DFT code", "energy_above_hull_meV_per_atom": 75, "magnetic_order": "none"}, "notes_on_the_results": {"notes": ["Within 1.5 eV of the Fermi level the density of states, per eV and atom and averaged over about 0.1 eV, is highest (0.39) at −0.85 eV. Within 1.5 eV of the Fermi level it is lowest (0.21) at +1.15 eV.", "The rest of the states lies in shells that aren't named, such as most elements' outer s, or in no orbital, as between the atoms. At the Fermi level it is so large that the named shells are a poor description. Most metals' empty p shells aren't projected on, so their neighbours' counts and shares take in part of that weight.", "The remaining notes are on the crystal's structure and ground state.", "Another structure of this formula, one built by analogy in space group Pmmn, lies 63 meV per atom below the crystal."]}, "run_times": {"this_property": ["Our DFT code, r²SCAN single point with density of states (4 atoms, 936 k-points, 6,000-point k-mesh for the density of states): 51 s on 4 vCPUs (AMD EPYC)."]}}